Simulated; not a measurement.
{"formula": "Na2Pb(CO3)2", "space_group": "R-3", "property": "relaxed structure and formation energy", "method": {"name": "r²SCAN", "program": "dft", "known_error": "On oxides and halides in our tests, it missed measured formation enthalpies by 0.07 eV per atom and volumes by 1% on average. Its competing phases and elements may have used any of our builds. Put on one zero, their energies agreed within 0.13 meV per atom in nine of ten, but about one magnetic run in fifty ended in another state."}, "notes": ["A learned potential took the relaxation's first steps, and DFT finished it. No distortion of lower symmetry was looked for, except any that an order of spins or orbitals brings, so the crystal may be unstable against one.", "The values with spin–orbit coupling rest on a further run, with no atom moved. All the others leave it out. In our tests on four compounds of Pb, formation energies lay 0.12 eV per atom below measured enthalpies on average without the coupling, and 0.03 below with it.", "The hull is built from a list of measured and predicted phases of these elements, in the same method. Most of those were relaxed by a learned potential and then loosely by DFT, which in a few left the potential's cell as it was.", "Without spin–orbit coupling, which lowers free atoms of Tl, Pb, Bi and Po, the cohesive energy is too high.", "The formation energy is relative to bcc Na, fcc Pb, graphite and O₂ molecules.", "Our list of phases has no other structure of this formula, so none was compared.", "The gap in r²SCAN is typically 20 to 30% too narrow, by our tests.", "With spin–orbit coupling a gap in r²SCAN is usually too narrow, so it needn't be nearer the real one than the gap without."], "values": {"formation_energy_eV_per_atom": -1.676, "energy_above_hull_meV_per_atom": 27, "cohesive_energy_eV_per_atom": 5.06, "band_gap_eV": 3.82, "gap_is_direct": false, "least_direct_gap_eV": 3.96, "density_g_per_cm3": 4.34, "volume_Å3_per_atom": 12.99, "magnetic_order": "none", "formation_energy_with_spin_orbit_eV_per_atom": -1.644, "band_gap_with_spin_orbit_eV": 3.49, "least_direct_gap_with_spin_orbit_eV": 3.63, "dimensions_of_bonding": 3, "is_polar": false, "nearest_neighbours_Å": {"C–O": 1.29, "Na–O": 2.32, "Pb–O": 2.54}, "neighbours": {"Na": "6 O (3 at 2.32 and 3 at 2.54 Å) [NaO₆ octahedron, angles 79 to 104°]", "Pb": "6 O at 2.54 Å [PbO₆ octahedron, angles 79 to 101°]", "C": "3 O at 1.29 Å", "O": "1 C at 1.29 Å, 2 Na at 2.32 and 2.54 Å and 1 Pb at 2.54 Å"}, "shortest_distances_of_other_pairs_Å": {"Na–Na": 3.01, "Na–Pb": 3.46}, "lowest_mixture_of_other_formulas": [{"formula": "Na2CO3", "space_group": "P2_1/c", "share_of_atoms": 0.545, "formation_energy_eV_per_atom": -1.877, "structure_is_by_analogy": true}, {"formula": "PbCO3", "space_group": "Pnma", "share_of_atoms": 0.455, "formation_energy_eV_per_atom": -1.494, "structure_is_from": "the Materials Project"}], "energy_above_that_mixture_meV_per_atom": 27}, "structure": {"cell": {"a": 5.106, "c": 18.986}, "sites": [["Na", "6c", 0, 0, 0.1825], ["Pb", "3a", 0, 0, 0], ["C", "6c", 0, 0, 0.4241], ["O", "18f", 0.0245, 0.264, 0.5755]], "relaxed_in": "r²SCAN", "before_relaxation": {"source": "a calculated one, made by putting other elements into a structure from the Materials Project or the Crystallography Open Database and relaxing it with the learned potential PET-OMat", "space_group": "R-3", "cell": {"a": 5.207, "c": 19.154}, "sites": [["Na", "6c", 0, 0, 0.1872], ["Pb", "3a", 0, 0, 0], ["C", "6c", 0, 0, 0.4232], ["O", "18f", 0.029, 0.2637, 0.5765]]}}, "notes_on_the_results": {"notes": ["Through its 6 O, Na shares a face with 1 Pb, edges with 3 Na, and corners with 3 Pb and 6 C. Through its 6 O, Pb shares faces with 2 Na, and corners with 6 Na and 6 C. Through its 3 O, C shares corners with 6 Na and 3 Pb.", "No moments survive from a start with parallel spins.", "The band gap is indirect, from the zone-boundary point k = (0, 0.5, 1) to the zone-boundary point k = (0.5, 0, 0.5). The least direct gap lies at the zone-boundary point k = (0.5, 0, 0.5). Here k is in the reciprocal axes of the conventional cell."]}, "run_times": {"relaxation_and_ground_state": ["r²SCAN single point, 3 runs (11 atoms): from 10 s (320 k-points) to 12 s (81 k-points, spin-polarised) on 4 vCPUs (Intel Xeon), summing to 32 s.", "r²SCAN relaxation (11 atoms, 81 k-points, 7 steps): 8 s on 4 vCPUs (Intel Xeon).", "r²SCAN single point with band energies, 2 runs (11 atoms, 81 k-points): 16 s (bands at 38 k-points) and 19 s (bands at 89 k-points) on 4 vCPUs (Intel Xeon).", "r²SCAN+SOC single point with band energies, 2 runs (11 atoms, 50 k-points): 6 s (bands at 10 k-points) and 8 s (with a search for the band edges over many further k-points) on 16 vCPUs (Intel Xeon).", "Together these used 8.7 vCPU-minutes."]}}